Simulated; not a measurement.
{"formula": "FeIr2", "space_group": "C2/m", "property": "plasma frequency and Fermi velocity", "method": {"name": "r²SCAN", "program": "The DFT code and BoltzTraP2 26.3.1", "known_error": "In our tests on 28 metals, its plasma frequencies missed the measured ones by 13% in the median and were mostly too high, most of all in the magnets Fe and FeSn, at 1.7 and 2.6 times the measured."}, "notes": ["BoltzTraP2 interpolated the bands from 2678 irreducible k-points. The sums over the Fermi surface are at 300 K, without spin–orbit coupling. The plasma frequency is Drude's, unscreened. All electrons are taken to have one mean free path λ, which isn't calculated. Correlations that make electrons heavier are left out.", "These are the figures of the magnetic order that is given, and can change much with that order.", "The remaining notes are on the crystal's structure and ground state.", "r²SCAN puts the magnetic metals Cr, Fe and Co too low in energy beside many of their compounds, so one that has been made can seem unstable, most of all where that element is among its competing phases.", "r²SCAN can give a metal moments that are too large, or that the real one lacks, and can choose the wrong order."], "values": {"plasma_frequency_eV": 3.6, "rms_fermi_velocity_1e5_m_per_s": 2.92, "resistivity_times_mean_free_path_1e-16_ohm_m2": 12.1, "lowest_plasma_frequency_eV": 3.15, "highest_plasma_frequency_eV": 3.91, "resistivity_times_mean_free_path_along_best_axis_1e-16_ohm_m2": 10.3, "resistivity_times_mean_free_path_along_worst_axis_1e-16_ohm_m2": 15.2}, "structure": {"cell": {"a": 8.562, "b": 3.795, "c": 5.35, "beta": 110.37}, "sites": [["Fe", "4i", 0.1642, 0, 0.082], ["Ir", "4i", 0.1698, 0, 0.5889], ["Ir", "4i", 0.4946, 0, 0.2444]], "relaxed_in": "r²SCAN", "starting_structure": "a calculated one from the Alexandria database"}, "ground_state": {"method": "r²SCAN", "program": "dft", "energy_above_hull_meV_per_atom": 65, "magnetic_order": "antiferromagnetic"}, "notes_on_the_results": {"notes": ["The plasma frequency is 3.91 eV along b, 3.70 at 10° from the normal to the bc plane and 3.15 at 10° from c, with a root mean square of 3.60. On their own k-mesh, these sums have 0.79 states per eV and atom at the Fermi level.", "The resistivity times λ is 10.3 × 10⁻¹⁶ Ω m² along b, 11.8 at 13° from the normal to the bc plane and 15.2 at 13° from c, with a harmonic mean of 12.1.", "The remaining notes are on the crystal's structure and ground state.", "Another structure of this formula, one from Alexandria in space group C2/m too but with its atoms arranged differently, lies 15 meV per atom below the crystal."]}, "run_times": {"this_property": ["r²SCAN single point with band energies, 14 runs (12 atoms, 600 k-points, spin-polarised): from 23 s (bands at 336 k-points) to 82 s (bands at 320 k-points) on 16 vCPUs, summing to 9.6 min.", "BoltzTraP2, band interpolation and Boltzmann transport, 4 runs (12 atoms, 18 bands): from 5 s (134 irreducible k-points) to 44 s (2,678 irreducible k-points) on 4 vCPUs (AMD EPYC), summing to 64 s.", "Together these used 2.6 vCPU-hours."]}}